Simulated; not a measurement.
{"film": "amorphous In–Ga–Zn oxide (In:Ga:Zn = 2:1:3)", "defect": "an oxygen vacancy", "method": "Plane-wave PAW DFT in VASP 6.6.1, with the potentials In_d, Ga_d_GW, Zn, O and H, at 450 eV, in a periodic amorphous cell of about 72 metal atoms, made self-consistent at the one k-point (¼, ¼, ¼). Each run begins with a rough one in PBEsol, which in a charged cell gives a BRMIX warning, as it starts from neutral atoms. Every run is a single point at a structure that r²SCAN relaxed in our DFT code, in a cell that a learned potential had quenched. A defect's structure is a minimum from a search about one site. It needn't be the lowest there, nor its charge the stable one. The cell has one defect for about 100 O, and a uniform background cancels any charge. Its O are matched to the perfect film's by the least movement, which also names any vacant site, and a distance from the defect is from the nearest of that site and its H. r²SCAN and LAK are meta-GGAs, and HSE06 is a screened hybrid. A quadrupole coupling, as NMR sees it, is C_Q = eQV_zz/h, where V_zz is the largest principal value in size of the electric field gradient at the nucleus, with the atoms at rest and no spin. η is that tensor's asymmetry, from 0 to 1, and near 1 the sign of C_Q means little. Q is 2.85783 for ²H, −25.58 for ¹⁷O, 772 for ¹¹⁵In, 107 for ⁷¹Ga and 122 for ⁶⁷Zn, in mb (Pyykkö, Mol. Phys. 116, 1328, 2018), the last good to 8%. The cores are frozen, so their polarisation is left out. The atoms described are any H, any hydroxyl's O, the nearest metal to any H on metal and, where electrons are trapped, the nearby metal or pair of metals whose spheres gain most s electrons in r²SCAN. Beside an H, those must also match the metals that hold the electrons in our DFT code. If that leaves no O or no metal, the most changed one is added, which is that within 4 Å whose 1s level the defect moves most, up or down. In, Ga and Zn count as bonded to O within 2.65, 2.35 and 2.5 Å, and to H within 2.45, 2.2 and 2.25, and H to O within 1.3.", "film's_making": "The film is modelled by 7 cubic, periodic and stoichiometric cells of 162 atoms, with no surface and no hydrogen of their own. A learned potential cooled each from a melt, at 10 K/ps from 1,900 to 700 K, at no pressure. 3 more of this film's cells were dropped for beginning to crystallise. r²SCAN relaxed the cells to zero pressure, though a cube keeps a shear stress of about 1 GPa, and aged them: it put a vacancy (neutral, and +2) or a proton at each O, or a hydride beside each metal atom, relaxed, undid that and relaxed again, and kept any form that was over 0.04 eV lower with no O–O or metal–metal bond. A wider search can still find lower ones. A sputtered or ALD film isn't made so, and its structure may differ.", "known_errors": "Against PySCF's r²SCAN with all electrons in 11 small molecules, the gradients at In, Ga and Zn were on average 10 to 12% too small with the usual potentials, and 2 to 4% with semicore ones, which free the next s and p shells. With either they were about 4% too small at O, and 3% too large at H. In four cells of amorphous InGaZnO₄, semicore potentials raised In's by 10%, Ga's by 9% and Zn's by 4%. No value here is corrected for that. In five defects' cells with the usual potentials, a cutoff of 600 eV or four k-points moved an element's in r²SCAN by under 1% on average. No larger cell was tried, and no second code has repeated a film.", "lab_check": "Against seven measured couplings of Zn, Ga and O in crystalline oxides and hydroxides, r²SCAN's median miss was 20%, which misses our bar of 15%, LAK's 20% and HSE06's 18%. r²SCAN's were 20 to 26% too small at three Ga, 43% at the one Zn, and up to 17% too large at three O. With semicore potentials, which we tried afterwards, its median miss was 18%. We found none at In or H, or in a film.", "series": "Quadrupole couplings: oxygen vacancies in amorphous In–Ga–Zn oxide (In:Ga:Zn = 2:1:3)", "cell": {"name": "cell 3, site 121", "atoms_with_no_defect": "In24 Ga12 Zn36 O90", "side_Å": 12.69, "film's_density_g/cm³": 6.06}, "charge": "+2", "metals_about_the_vacant_site_in_the_perfect_film": "In2Zn2", "atoms_within_4_Å_of_the_defect_or_described_below,_by_their_numbers_in_this_cell,_xyz_in_Å": "the vacant site: 0.00 0.00 0.00; In 22: -1.81 0.58 1.42; In 5: 2.36 -0.56 0.25; Zn 41: 0.74 1.23 -2.11; O 123: 1.90 -0.33 -1.87; O 122: 1.44 -2.43 0.30; O 119: 0.91 2.59 -0.74; O 125: -2.39 -2.04 0.54; O 151: -3.23 0.50 -0.07; O 124: -1.30 2.56 1.60; O 89: 2.23 -0.61 2.36; O 81: -1.13 -0.21 3.11; O 85: 1.76 2.12 1.89; O 143: -0.91 1.17 -3.05; O 121: -0.01 -2.81 -1.99; Zn 58: -1.62 -2.87 -1.02; Zn 69: -2.57 1.24 -2.00; O 118: -2.65 -1.46 -2.20; Zn 42: 1.39 -1.73 -3.02; O 108: 3.66 1.05 -0.46; Ga 29: -3.63 -1.23 -0.64; In 3: -0.84 3.81 -0.21", "nuclei": [{"nucleus": "¹⁷O of atom 151", "is": "the most changed O within 4 Å", "neighbours_(and_how_many_O_each_metal_has)": "Ga at 1.87 Å (4 O), Zn at 2.03 Å (4 O), In at 2.06 Å (3 O), Zn at 2.17 Å (4 O)", "from_the_defect_Å": 3.27, "in_the_perfect_film": "Ga at 1.91 Å (4 O), Zn at 2.00 Å (4 O), Zn at 2.11 Å (4 O), In at 2.17 Å (4 O)", "moved_from_there_Å": 0.14, "in_the_perfect_film_in_r²SCAN": {"C_Q_MHz": -2.53, "η": 0.95}, "C_Q_MHz": {"r²SCAN": -3.68, "LAK": -3.51, "HSE06": -3.91}, "η": {"r²SCAN": 0.46, "LAK": 0.41, "HSE06": 0.47}}, {"nucleus": "¹¹⁵In of atom 22", "is": "the most changed metal within 4 Å", "neighbours": "O at 1.98, 2.05 and 2.06 Å; nearest metal Ga at 3.29 Å", "from_the_defect_Å": 2.38, "in_the_perfect_film": "O at 2.04, 2.07, 2.07 and 2.17 Å; nearest metal Zn at 3.10 Å", "moved_from_there_Å": 0.35, "in_the_perfect_film_in_r²SCAN": {"C_Q_MHz": 184, "η": 0.59}, "C_Q_MHz": {"r²SCAN": 638, "LAK": 625, "HSE06": 678}, "η": {"r²SCAN": 0.43, "LAK": 0.44, "HSE06": 0.44}}], "other_atoms_within_4_Å": {"columns": "the atom (and its neighbours), its distance from the defect in Å, C_Q in MHz in the perfect film in r²SCAN, the same here in r²SCAN, LAK and HSE06, and η here in r²SCAN", "rows": ["In 5 (5 O, was 6 O) 2.44 152 237 234 251 0.58", "Zn 41 (4 O) 2.55 17.4 27.1 27.7 27.6 0.29", "O 123 (In2Zn2) 2.68 1.07 -1.63 -1.61 -1.68 0.80", "O 122 (In2Ga, was In2GaZn) 2.84 -1.70 4.25 3.91 4.45 0.55", "O 119 (In2GaZn) 2.85 1.67 1.96 1.85 2.01 0.21", "O 125 (GaZn2) 3.19 4.27 2.03 1.89 2.14 0.76", "O 124 (In2Zn2) 3.29 3.20 3.85 3.60 4.06 0.75", "O 89 (In2Zn) 3.30 4.57 5.30 5.15 5.46 0.54", "O 81 (In3) 3.31 5.09 6.04 5.60 6.40 0.80", "O 85 (InGaZn) 3.34 3.37 3.21 2.96 3.40 0.48", "O 143 (InZn3) 3.39 -1.65 1.87 1.69 1.98 0.22", "O 121 (InZn3) 3.44 1.71 3.07 2.82 3.24 0.20", "Zn 58 (4 O) 3.45 26.5 28.1 28.5 28.7 0.83", "Zn 69 (4 O) 3.48 22.0 27.2 27.9 27.7 0.33", "O 118 (Ga2Zn) 3.74 -4.29 -4.18 -4.00 -4.34 0.75", "Zn 42 (4 O) 3.75 20.6 21.2 21.6 21.8 0.80", "O 108 (In3Zn) 3.84 2.18 2.20 2.09 2.32 0.21", "Ga 29 (4 O) 3.88 13.5 -14.2 -14.3 -14.9 0.90", "In 3 (6 O) 3.91 140 163 163 173 0.56"]}, "run_times": ["r²SCAN ground state, with core levels and field gradients, in VASP, 2 runs (161 to 162 atoms): 637 to 943 s each on 16 vCPUs (AMD EPYC, Intel Xeon).", "LAK ground state, with core levels and field gradients, in VASP (161 atoms): 561 s on 16 vCPUs (Intel Xeon).", "HSE06 ground state, with core levels and field gradients, in VASP (161 atoms): 2,611 s on 16 vCPUs (Intel Xeon)."]}